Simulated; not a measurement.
{"series": "AlH2(dmap)* → AlH(dmap)* + H* (dmap is 1-dimethylamino-2-propoxide, C5H12NO), on the clean faces of conductors", "what_changes": "the face", "about": "These values are gathered from the members' own records, and the series may have further members that aren't given here. A pair of members is compared in the methods that have both. The methods disagree on it if two put it in opposite orders, each by more than any stated margin, and it's otherwise too close to tell if one is within that margin. Signs are counted likewise. A percentage is null where the mean size is within the margin. Agreement between methods doesn't show that they're right.", "quantities": [{"quantity": "the reaction's energy, in eV", "methods_and_checks": ["Plane-wave PAW DFT. rev-vdW-DF2 made the structures and vibrations, from starts that learned potentials proposed, and r²SCAN+rVV10, optB88-vdW and RPBE are single points on those structures. optB88-vdW is close kin to rev-vdW-DF2, so their agreement shows little, and RPBE has no dispersion, so it binds large fragments too weakly. A star marks what is adsorbed. Each fragment is alone in its cell on a clean face, where a film that grows is crowded and rough. Energies are electronic, with no zero-point energy unless they say so. Against 9 binding energies of H, O and small molecules on Ru, Rh and Ir, derived from measurements, the mean absolute error was 0.33 eV (29% of the mean size) in rev-vdW-DF2, 0.49 (43%) in r²SCAN+rVV10, 0.33 (29%) in optB88-vdW and 0.29 (25%) in RPBE. In rev-vdW-DF2, all of them were too strong. RPBE's error is mostly that of NH₃ and two alkanes, which it binds too weakly or not at all. In rev-vdW-DF2, 7 differences between them of over 0.2 eV (0.61 on average) were 25% off, and 100% had the right sign. So rev-vdW-DF2 missed our pass mark (0.2 eV and 25%, with differences under 50% off and 85% right in sign). Trends between faces are barely tested. No measured case had a halogen, a precursor or a large ligand, or was on Mo or a compound. In all 26 whole reactions that were checked against tabulated enthalpies (of metal halides, carbonyls and RuO₄), all four methods put the way from the gaseous precursor to the film too far uphill, by a mean 1.6 to 1.9 eV a molecule (47% to 57% of the mean size). Their spread doesn't show this error, and how it's shared among the steps is unknown."], "members": [{"member": "Cu(111)", "rev-vdW-DF2": -0.23, "r²SCAN+rVV10": -0.27, "optB88-vdW": -0.21, "RPBE": -0.23}, {"member": "Ni(111)", "rev-vdW-DF2": 0.45, "r²SCAN+rVV10": 0.36, "optB88-vdW": 0.46, "RPBE": 0.54}, {"member": "NiAl(100)", "rev-vdW-DF2": 0.15, "r²SCAN+rVV10": 0.24, "optB88-vdW": 0.14, "RPBE": 0.09}, {"member": "NiAl(110)", "rev-vdW-DF2": -0.23, "r²SCAN+rVV10": -0.28, "optB88-vdW": -0.21, "RPBE": -0.25}, {"member": "Ni₂Al₃(10-11)", "rev-vdW-DF2": 0.13, "r²SCAN+rVV10": 0.25, "optB88-vdW": 0.08, "RPBE": 0.02}, {"member": "η₂-CuAl(001)", "rev-vdW-DF2": 0.26, "r²SCAN+rVV10": 0.44, "optB88-vdW": 0.19, "RPBE": 0.24}, {"member": "θ-CuAl₂(001)", "rev-vdW-DF2": 0.32, "r²SCAN+rVV10": 0.4, "optB88-vdW": 0.32, "RPBE": 0.27}, {"member": "θ-CuAl₂(101)", "rev-vdW-DF2": -0.33, "r²SCAN+rVV10": -0.36, "optB88-vdW": -0.35, "RPBE": -0.38}], "agreement": {"margin": 0.05, "all methods but RPBE": {"on_each_member's_sign": {"agree": 8, "disagree": 0}, "on_each_pair's_order": {"agree": 22, "disagree": 1, "too_close_to_tell": 5}}, "all methods": {"on_each_member's_sign": {"agree": 7, "disagree": 0, "too_close_to_tell": 1}, "on_each_pair's_order": {"agree": 22, "disagree": 1, "too_close_to_tell": 5}}, "r²SCAN+rVV10 against rev-vdW-DF2": {"on_each_member's_sign": {"agree": 8, "disagree": 0}, "on_each_pair's_order": {"agree": 23, "disagree": 1, "too_close_to_tell": 4}, "mean_difference": 0.0325, "mean_absolute_difference_as_percent_of_the_mean_size": 32.4, "mean_absolute_difference_in_changes_between_members_as_percent_of_their_mean_size": 33.4}, "optB88-vdW against rev-vdW-DF2": {"on_each_member's_sign": {"agree": 8, "disagree": 0}, "on_each_pair's_order": {"agree": 25, "disagree": 0, "too_close_to_tell": 3}, "mean_difference": -0.0125, "mean_absolute_difference_as_percent_of_the_mean_size": 9.5, "mean_absolute_difference_in_changes_between_members_as_percent_of_their_mean_size": 11.1}, "RPBE against rev-vdW-DF2": {"on_each_member's_sign": {"agree": 7, "disagree": 0, "too_close_to_tell": 1}, "on_each_pair's_order": {"agree": 25, "disagree": 0, "too_close_to_tell": 3}, "mean_difference": -0.0275, "mean_absolute_difference_as_percent_of_the_mean_size": 19.0, "mean_absolute_difference_in_changes_between_members_as_percent_of_their_mean_size": 18.8}}}, {"quantity": "the barrier, as the rise from the reactants to the highest of them, the top and the products, in eV", "methods_and_checks": ["Plane-wave PAW DFT. rev-vdW-DF2 made the structures and vibrations, from starts that learned potentials proposed, and r²SCAN+rVV10, optB88-vdW and RPBE are single points on those structures. optB88-vdW is close kin to rev-vdW-DF2, so their agreement shows little, and RPBE has no dispersion, so it binds large fragments too weakly. A star marks what is adsorbed. Each fragment is alone in its cell on a clean face, where a film that grows is crowded and rough. Energies are electronic, with no zero-point energy unless they say so. Against 15 barriers of small molecules on Ru, Rh, Ir and NiAl, derived from measurements (three are those of functionals that match molecular beams, one of them RPBE), the mean absolute error was 0.41 eV (46% of the mean size) in rev-vdW-DF2, 0.50 (55%) in r²SCAN+rVV10, 0.35 (39%) in optB88-vdW and 0.16 (18%) in RPBE. On average rev-vdW-DF2 put the 7 from the gas 0.56 eV (77%) too low, the 5 splittings on the surface 0.29 eV (31%) too low and the 3 recombinations 0.28 eV (22%) too high. In rev-vdW-DF2, 29 differences between them of over 0.2 eV (0.87 on average) were 58% off, and 86% had the right sign. So rev-vdW-DF2 missed our pass mark (0.2 eV and 25%, with differences under 50% off and 85% right in sign). RPBE met it. Trends between faces are barely tested. No measured case had a halogen, a precursor or a large ligand, or was on Mo or a silicide. In all 26 whole reactions that were checked against tabulated enthalpies (of metal halides, carbonyls and RuO₄), all four methods put the way from the gaseous precursor to the film too far uphill, by a mean 1.6 to 1.9 eV a molecule (47% to 57% of the mean size). Their spread doesn't show this error, and how it's shared among the steps is unknown."], "members": [{"member": "Cu(111)", "rev-vdW-DF2": 0.02, "r²SCAN+rVV10": 0.0, "optB88-vdW": 0.04, "RPBE": 0.05}, {"member": "Ni(111)", "note": "On the lowest proposed path DFT found no saddle, and its start relaxed straight to the products. Further bonds part past its top.", "rev-vdW-DF2": 0.45, "r²SCAN+rVV10": 0.36, "optB88-vdW": 0.46, "RPBE": 0.54}, {"member": "NiAl(100)", "rev-vdW-DF2": 0.53, "r²SCAN+rVV10": 0.63, "optB88-vdW": 0.54, "RPBE": 0.53}, {"member": "NiAl(110)", "rev-vdW-DF2": 0.08, "r²SCAN+rVV10": 0.0, "optB88-vdW": 0.18, "RPBE": 0.14}, {"member": "Ni₂Al₃(10-11)", "rev-vdW-DF2": 0.53, "r²SCAN+rVV10": 0.65, "optB88-vdW": 0.54, "RPBE": 0.48}, {"member": "η₂-CuAl(001)", "rev-vdW-DF2": 0.76, "r²SCAN+rVV10": 0.88, "optB88-vdW": 0.77, "RPBE": 0.73}, {"member": "θ-CuAl₂(001)", "rev-vdW-DF2": 0.65, "r²SCAN+rVV10": 0.72, "optB88-vdW": 0.67, "RPBE": 0.67}, {"member": "θ-CuAl₂(101)", "rev-vdW-DF2": 0.28, "r²SCAN+rVV10": 0.32, "optB88-vdW": 0.27, "RPBE": 0.33}], "agreement": {"margin": 0.05, "all methods but RPBE": {"on_each_member's_sign": {"agree": 6, "disagree": 0, "too_close_to_tell": 2}, "on_each_pair's_order": {"agree": 25, "disagree": 0, "too_close_to_tell": 3}}, "all methods": {"on_each_member's_sign": {"agree": 6, "disagree": 0, "too_close_to_tell": 2}, "on_each_pair's_order": {"agree": 23, "disagree": 1, "too_close_to_tell": 4}}, "r²SCAN+rVV10 against rev-vdW-DF2": {"on_each_member's_sign": {"agree": 6, "disagree": 0, "too_close_to_tell": 2}, "on_each_pair's_order": {"agree": 25, "disagree": 0, "too_close_to_tell": 3}, "mean_difference": 0.0325, "mean_absolute_difference_as_percent_of_the_mean_size": 19.4, "mean_absolute_difference_in_changes_between_members_as_percent_of_their_mean_size": 32.3}, "optB88-vdW against rev-vdW-DF2": {"on_each_member's_sign": {"agree": 7, "disagree": 0, "too_close_to_tell": 1}, "on_each_pair's_order": {"agree": 27, "disagree": 0, "too_close_to_tell": 1}, "mean_difference": 0.0213, "mean_absolute_difference_as_percent_of_the_mean_size": 5.8, "mean_absolute_difference_in_changes_between_members_as_percent_of_their_mean_size": 9.6}, "RPBE against rev-vdW-DF2": {"on_each_member's_sign": {"agree": 7, "disagree": 0, "too_close_to_tell": 1}, "on_each_pair's_order": {"agree": 25, "disagree": 1, "too_close_to_tell": 2}, "mean_difference": 0.0212, "mean_absolute_difference_as_percent_of_the_mean_size": 10.0, "mean_absolute_difference_in_changes_between_members_as_percent_of_their_mean_size": 17.9}}}]}